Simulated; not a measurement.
{"formula": "BaSr2F6", "space_group": "I4/mmm", "property": "point defect", "of": {"defect": "interstitial H"}, "method": {"name": "DD-RSH-CAM supercell at one k-point, with the atoms held where r²SCAN left them after a search in PBEsol, and corrected for its size", "program": "VASP 6.6.1, with our DFT code for the band gap and the permittivities, and pydefect 0.10.1 for the correction", "known_error": "Hydrogen's levels were 0.13 eV from measured ones on average in eight semiconductors, though in wide gaps it came out deep where a shallow state is also seen."}, "notes": ["Charges from +1 to −1 were calculated, in a supercell of 81 atoms whose images lie 12.5 Å apart. There, at one mean-value k-point, away from Γ, VASP relaxed twelve defect structures with PBEsol, and then, with r²SCAN, the best at each charge that the defect held. A relaxation stops, often at its first step in the second functional, once it is predicted to gain under 4 meV more in the first or 8 meV in the second, and that gain is counted. One that runs out of steps may have up to 50 meV left. The size correction (after Kumagai and Oba) uses a static permittivity of 7.1.", "Only its likeliest places were calculated, so a lower one may have been missed. Only the nearest neighbours are listed, so longer bonds may be left out.", "In our tests on seven alkali halides, DD-RSH-CAM's gap was within 0.45 eV of the measured one in five, and 0.8 and 1.3 eV too wide in the two fluorides. So this gap may be too wide, and levels may lie nearer one edge or both than is given.", "The remaining notes are on the crystal's structure and ground state.", "The gap of a halide in r²SCAN is typically 25 to 35% too narrow, by our tests."], "caution": "Some of these results are doubtful; see the notes after them.", "structure": {"cell": {"a": 4.177, "c": 17.895}, "sites": [["Ba", "2a", 0, 0, 0], ["Sr", "4e", 0, 0, 0.3295], ["F", "4d", 0, 0.5, 0.25], ["F", "8g", 0, 0.5, 0.0904]], "relaxed_in": "r²SCAN", "starting_structure": "a calculated one from the Alexandria database"}, "values": {"host_band_gap_eV": 12.49, "stable_charges": [1, -1], "transition_levels": [{"charges": "+1/-1", "above_valence_band_eV": 8.34, "below_conduction_band_eV": 4.14}]}, "ground_state": {"method": "r²SCAN", "program": "our DFT code", "energy_above_hull_meV_per_atom": 14, "magnetic_order": "none"}, "notes_on_the_results": {"notes": ["VASP then ran DD-RSH-CAM on three of the defect's structures and on the perfect cell, with the atoms held. Those are the states that were stable in r²SCAN or might become so, and the hybrid hasn't tested any other charge. The valence-band top is the perfect cell's highest level, moved by r²SCAN's step from its k-point to the true top, and the gap of 12.5 eV is DD-RSH-CAM's by our DFT code. DD-RSH-CAM's share of exact exchange falls from 100% at short range to 45% at long range, which is the inverse of the crystal's electronic permittivity, and is half way between at 0.3 Å.", "As the Fermi level rises through the gap, the defect's charge goes from +1 to −1. (+1/−1) lies 8.34 eV above the valence-band top and 4.14 eV below the conduction-band bottom. It takes more than one electron at once (negative U), and there the charge 0 lies 0.77 eV higher.", "Counting from the valence-band top, the study from r²SCAN's energies, in HSE06's gap of 8.7 eV, has (+1/−1) at 5.40 eV. That puts (+1/−1) 3.27 eV below HSE06's conduction-band bottom.", "At a charge of +1, it has 2 F at 1.13 Å. At a charge of −1, it has 8 F at 2.79 Å, 4 Ba at 2.82 Å and 2 Sr at 2.96 Å.", "At a charge of +1, DD-RSH-CAM leaves a force of 0.9 eV/Å, net of any in the perfect cell, on an atom, so that state might gain up to some tenths of an eV by relaxing."]}, "run_times": {"this_property": ["Our DFT code, r²SCAN DFPT permittivity and Born charges with their ground state (9 atoms, 64 k-points, further k-points of its own for the field's response): 15 s on 4 vCPUs (AMD EPYC).", "Our DFT code, RPA@r²SCAN dielectric matrix at one q-point with its ground state (9 atoms, 9 k-points, 651 empty bands, 150 eV screening cutoff): 9 s on 16 vCPUs (AMD EPYC).", "Our DFT code, DD-RSH-CAM single point (9 atoms, 75 k-points): 23 s on 16 vCPUs (Intel Xeon).", "Our DFT code, DD-RSH-CAM's screened stand-in single point with band energies (9 atoms, 75 k-points, bands at 4 k-points): 43 s on 16 vCPUs (Intel Xeon).", "Our DFT code, r²SCAN single point (9 atoms, 64 k-points): 6 s on 4 vCPUs (AMD EPYC).", "Our DFT code, HSE06 single point with band energies (9 atoms, 75 k-points, bands at 4 k-points): 39 s on 16 vCPUs (AMD EPYC).", "Our DFT code, r²SCAN single point with band energies (9 atoms, 147 k-points, bands at 4 k-points): 7 s on 4 vCPUs (AMD EPYC).", "Our DFT code, r²SCAN DFPT Γ-point phonons, permittivity and Born charges with their ground state (9 atoms, 64 k-points, further k-points of its own for the field's response): 15 s on 16 vCPUs (AMD EPYC).", "pydefect, finite-size charge corrections, 14 runs: 2 to 3 s each on 4 vCPUs, summing to 29 s.", "Its runs, timed or not, include those on the perfect crystal, and the semilocal search for the defect's structures."]}}